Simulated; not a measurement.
{"series": "Crystals in Pnma with 4 Ga, 4 Lu and 4 X in the primitive cell: Hall coefficients", "what_changes": "the element X, and at times its site or the structure's type", "about": "These values are gathered from the members' own records, and the series may have further members that aren't given here. A pair of members is compared in the methods that have both. The methods disagree on it if two put it in opposite orders, each by more than any stated margin, and it's otherwise too close to tell if one is within that margin. Signs are counted likewise. A percentage is null where the mean size is within the margin. Agreement between methods doesn't show that they're right.", "quantities": [{"quantity": "the mean weak-field Hall coefficient at 295 K, for equal mean free paths, in 1e-10 m³/C", "methods_and_checks": ["Plane-wave PAW DFT, on perfect crystals at zero pressure, some of which may really be disordered, or stable only at another pressure or temperature. The main method is r²SCAN. Every method takes the main one's 0 K lattice. The transport is semiclassical, and the scattering isn't calculated: all states are assumed to have equal paths. The mean is a third of the Hall tensor's trace, and is negative for electrons. Our Hall coefficients missed their lab check, which was fixed beforehand for equal paths. In 15 nonmagnetic compounds at room temperature, two of them silicides and none an aluminide, the main method's differed from the measured ones by a median 59%, with one sign wrong, and 5 of 14 elements' signs were wrong too. For equal times the compounds' differed by 57%, with no sign wrong. With the phonons' own scattering they differed by 39%, with no sign wrong, in the 14 that gave a value. Most of the measurements are of films or were read off figures, and three doubtful ones were left out. Other studies of three of our worst misses, which we looked for only afterwards, differ from those used by up to tenfold and lie nearer to ours, so these figures may overstate our errors up to twofold."], "members": [{"member": "LuNiGa (Pnma)", "note": "In HSE06 the program warned of a possible lower state, with a gap or unpaired spins, though true metals can get that warning too. None was searched for. In r²SCAN its ρλ differs 2.2-fold between directions, so a polycrystal's Hall coefficient can lie far from this mean.", "r²SCAN": -1.9, "PBEsol": -1.38, "LAK": -2.7, "HSE06": -2.26, "r²SCAN with spin–orbit coupling": -1.91}, {"member": "LuPdGa (Pnma)", "note": "In HSE06 the program warned of a possible lower state, with a gap or unpaired spins, though true metals can get that warning too. None was searched for. For a field along at least one axis, the Hall coefficient's sign depends on the scattering. At 0 K, finer settings move r²SCAN's Hall tensor for equal paths by over 5% of its largest component. In r²SCAN its bands' parts of the mean Hall coefficient for equal paths nearly cancel, so unequal scattering could change even its sign. In r²SCAN its ρλ differs 2-fold between directions, so a polycrystal's Hall coefficient can lie far from this mean.", "r²SCAN": 0.111, "PBEsol": -0.242, "LAK": 0.151, "HSE06": 0.392, "r²SCAN with spin–orbit coupling": 0.128}, {"member": "LuPtGa (Pnma)", "note": "In HSE06 the program warned of a possible lower state, with a gap or unpaired spins, though true metals can get that warning too. None was searched for. For a field along at least one axis, the Hall coefficient's sign depends on the scattering. In r²SCAN its bands' parts of the mean Hall coefficient for equal paths nearly cancel, so unequal scattering could change even its sign. In r²SCAN its ρλ differs 2.1-fold between directions, so a polycrystal's Hall coefficient can lie far from this mean.", "r²SCAN": 0.613, "PBEsol": 0.384, "LAK": 0.755, "HSE06": 0.837, "r²SCAN with spin–orbit coupling": 0.462}], "agreement": {"margin": 0.05, "all methods": {"on_each_member's_sign": {"agree": 2, "disagree": 1}, "on_each_pair's_order": {"agree": 3, "disagree": 0}}, "PBEsol against r²SCAN": {"on_each_member's_sign": {"agree": 2, "disagree": 1}, "on_each_pair's_order": {"agree": 3, "disagree": 0}, "mean_difference": -0.0207, "mean_absolute_difference_as_percent_of_the_mean_size": 42.0, "mean_absolute_difference_in_changes_between_members_as_percent_of_their_mean_size": 34.7}, "LAK against r²SCAN": {"on_each_member's_sign": {"agree": 3, "disagree": 0}, "on_each_pair's_order": {"agree": 3, "disagree": 0}, "mean_difference": -0.206, "mean_absolute_difference_as_percent_of_the_mean_size": 37.4, "mean_absolute_difference_in_changes_between_members_as_percent_of_their_mean_size": 37.5}, "HSE06 against r²SCAN": {"on_each_member's_sign": {"agree": 3, "disagree": 0}, "on_each_pair's_order": {"agree": 3, "disagree": 0}, "mean_difference": 0.0483, "mean_absolute_difference_as_percent_of_the_mean_size": 33.0, "mean_absolute_difference_in_changes_between_members_as_percent_of_their_mean_size": 25.5}, "r²SCAN with spin–orbit coupling against r²SCAN": {"on_each_member's_sign": {"agree": 3, "disagree": 0}, "on_each_pair's_order": {"agree": 3, "disagree": 0}, "mean_difference": -0.048, "mean_absolute_difference_as_percent_of_the_mean_size": 6.8, "mean_absolute_difference_in_changes_between_members_as_percent_of_their_mean_size": 6.7}}}, {"quantity": "the mean weak-field Hall coefficient at 295 K, for equal relaxation times, in 1e-10 m³/C", "methods_and_checks": ["Plane-wave PAW DFT, on perfect crystals at zero pressure, some of which may really be disordered, or stable only at another pressure or temperature. The main method is r²SCAN. Every method takes the main one's 0 K lattice. The transport is semiclassical, and the scattering isn't calculated: all states are assumed to have equal times. The mean is a third of the Hall tensor's trace, and is negative for electrons. Our Hall coefficients missed their lab check, which was fixed beforehand for equal paths. In 15 nonmagnetic compounds at room temperature, two of them silicides and none an aluminide, the main method's differed from the measured ones by a median 59%, with one sign wrong, and 5 of 14 elements' signs were wrong too. For equal times the compounds' differed by 57%, with no sign wrong. With the phonons' own scattering they differed by 39%, with no sign wrong, in the 14 that gave a value. Most of the measurements are of films or were read off figures, and three doubtful ones were left out. Other studies of three of our worst misses, which we looked for only afterwards, differ from those used by up to tenfold and lie nearer to ours, so these figures may overstate our errors up to twofold."], "members": [{"member": "LuNiGa (Pnma)", "note": "In HSE06 the program warned of a possible lower state, with a gap or unpaired spins, though true metals can get that warning too. None was searched for. In r²SCAN its ρλ differs 2.2-fold between directions, so a polycrystal's Hall coefficient can lie far from this mean.", "r²SCAN": -1.5, "PBEsol": -1.43, "LAK": -1.51, "HSE06": -1.64, "r²SCAN with spin–orbit coupling": -1.49}, {"member": "LuPdGa (Pnma)", "note": "In HSE06 the program warned of a possible lower state, with a gap or unpaired spins, though true metals can get that warning too. None was searched for. For a field along at least one axis, the Hall coefficient's sign depends on the scattering. At 0 K, finer settings move r²SCAN's Hall tensor for equal paths by over 5% of its largest component. In r²SCAN its bands' parts of the mean Hall coefficient for equal paths nearly cancel, so unequal scattering could change even its sign. In r²SCAN its ρλ differs 2-fold between directions, so a polycrystal's Hall coefficient can lie far from this mean.", "r²SCAN": 0.795, "PBEsol": 0.68, "LAK": 0.738, "HSE06": 1.05, "r²SCAN with spin–orbit coupling": 0.72}, {"member": "LuPtGa (Pnma)", "note": "In HSE06 the program warned of a possible lower state, with a gap or unpaired spins, though true metals can get that warning too. None was searched for. For a field along at least one axis, the Hall coefficient's sign depends on the scattering. In r²SCAN its bands' parts of the mean Hall coefficient for equal paths nearly cancel, so unequal scattering could change even its sign. In r²SCAN its ρλ differs 2.1-fold between directions, so a polycrystal's Hall coefficient can lie far from this mean.", "r²SCAN": 2.46, "PBEsol": 2.34, "LAK": 2.58, "HSE06": 2.87, "r²SCAN with spin–orbit coupling": 2.66}], "agreement": {"margin": 0.05, "all methods": {"on_each_member's_sign": {"agree": 3, "disagree": 0}, "on_each_pair's_order": {"agree": 3, "disagree": 0}}, "PBEsol against r²SCAN": {"on_each_member's_sign": {"agree": 3, "disagree": 0}, "on_each_pair's_order": {"agree": 3, "disagree": 0}, "mean_difference": -0.055, "mean_absolute_difference_as_percent_of_the_mean_size": 6.4, "mean_absolute_difference_in_changes_between_members_as_percent_of_their_mean_size": 4.8}, "LAK against r²SCAN": {"on_each_member's_sign": {"agree": 3, "disagree": 0}, "on_each_pair's_order": {"agree": 3, "disagree": 0}, "mean_difference": 0.0177, "mean_absolute_difference_as_percent_of_the_mean_size": 3.9, "mean_absolute_difference_in_changes_between_members_as_percent_of_their_mean_size": 4.5}, "HSE06 against r²SCAN": {"on_each_member's_sign": {"agree": 3, "disagree": 0}, "on_each_pair's_order": {"agree": 3, "disagree": 0}, "mean_difference": 0.175, "mean_absolute_difference_as_percent_of_the_mean_size": 16.9, "mean_absolute_difference_in_changes_between_members_as_percent_of_their_mean_size": 13.9}, "r²SCAN with spin–orbit coupling against r²SCAN": {"on_each_member's_sign": {"agree": 3, "disagree": 0}, "on_each_pair's_order": {"agree": 3, "disagree": 0}, "mean_difference": 0.045, "mean_absolute_difference_as_percent_of_the_mean_size": 6.0, "mean_absolute_difference_in_changes_between_members_as_percent_of_their_mean_size": 6.9}}}, {"quantity": "the transverse magnetoresistance at 295 K, in 10 T and for a path of 10 nm, in %", "methods_and_checks": ["Plane-wave PAW DFT, on perfect crystals at zero pressure, some of which may really be disordered, or stable only at another pressure or temperature. The main method is r²SCAN. Every method takes the main one's 0 K lattice. The transport is semiclassical, and the scattering isn't calculated: all states are assumed to have equal paths. It's a mean over three axes at right angles, and has no lab check."], "members": [{"member": "LuNiGa (Pnma)", "note": "In HSE06 the program warned of a possible lower state, with a gap or unpaired spins, though true metals can get that warning too. None was searched for.", "r²SCAN": 2.2, "PBEsol": 2.2, "LAK": 2.1, "HSE06": 2.1, "r²SCAN with spin–orbit coupling": 2.9}, {"member": "LuPdGa (Pnma)", "note": "In HSE06 the program warned of a possible lower state, with a gap or unpaired spins, though true metals can get that warning too. None was searched for.", "r²SCAN": 2.4, "PBEsol": 2.3, "LAK": 2.3, "HSE06": 2.3, "r²SCAN with spin–orbit coupling": 3.4}, {"member": "LuPtGa (Pnma)", "note": "In HSE06 the program warned of a possible lower state, with a gap or unpaired spins, though true metals can get that warning too. None was searched for.", "r²SCAN": 2.4, "PBEsol": 2.4, "LAK": 2.4, "HSE06": 2.4, "r²SCAN with spin–orbit coupling": 2.3}], "agreement": {"margin": 0.01, "all methods": {"on_each_member's_sign": {"agree": 3, "disagree": 0}, "on_each_pair's_order": {"agree": 1, "disagree": 2}}, "PBEsol against r²SCAN": {"on_each_member's_sign": {"agree": 3, "disagree": 0}, "on_each_pair's_order": {"agree": 2, "disagree": 0, "too_close_to_tell": 1}, "mean_difference": -0.0333, "mean_absolute_difference_as_percent_of_the_mean_size": 1.4, "mean_absolute_difference_in_changes_between_members_as_percent_of_their_mean_size": 50.0}, "LAK against r²SCAN": {"on_each_member's_sign": {"agree": 3, "disagree": 0}, "on_each_pair's_order": {"agree": 2, "disagree": 0, "too_close_to_tell": 1}, "mean_difference": -0.0667, "mean_absolute_difference_as_percent_of_the_mean_size": 2.9, "mean_absolute_difference_in_changes_between_members_as_percent_of_their_mean_size": 50.0}, "HSE06 against r²SCAN": {"on_each_member's_sign": {"agree": 3, "disagree": 0}, "on_each_pair's_order": {"agree": 2, "disagree": 0, "too_close_to_tell": 1}, "mean_difference": -0.0667, "mean_absolute_difference_as_percent_of_the_mean_size": 2.9, "mean_absolute_difference_in_changes_between_members_as_percent_of_their_mean_size": 50.0}, "r²SCAN with spin–orbit coupling against r²SCAN": {"on_each_member's_sign": {"agree": 3, "disagree": 0}, "on_each_pair's_order": {"agree": 1, "disagree": 1, "too_close_to_tell": 1}, "mean_difference": 0.533, "mean_absolute_difference_as_percent_of_the_mean_size": 25.7, "mean_absolute_difference_in_changes_between_members_as_percent_of_their_mean_size": 550.0}}}]}